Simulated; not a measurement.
{"material": "amorphous Zr₀.₆Al₀.₄O₁.₁N₀.₄₇ on GaN", "family": "amorphous insulators on GaN and silicon carbide", "design": {"channel": "GaN", "host": "Zr", "guest": "Al", "share": 0.4, "nitrogen": 0.3}, "what": "one cell of amorphous Zr₀.₆Al₀.₄O₁.₁N₀.₄₇", "formula": "Al17Zr26N21O46", "method": "Quenched from the melt with the learned potential PET-MAD, which also gave the vibrations, and relaxed with its cell in r²SCAN (our DFT code). The gap with vibrations is from one snapshot, so its difference from the gap at rest is noisy. A gap is at Γ. It passes over one filled level for every 20 anions, and up to as many empty ones that are spread over fewer than ten atoms. The optical permittivity is from r²SCAN in VASP.", "check_against_measurements": {"summary": "Barriers for holes were compared with 18 photoemission values from three groups, mostly of simple oxides on GaN. A change of insulator within one group's values was 0.63 eV off, against 1.03 eV for predicting no change, but among the metal oxides alone it was hardly better than predicting no change. Barriers for electrons failed the same check (1.6 eV off, no better than no change), and oxynitrides, the interface's own dipole and the other properties are unchecked.", "properties": {"barrier for holes": {"bar": "missed, with an error in a change of 0.63 eV, where 0.5 was allowed and predicting no change gives 1.03", "least_change_taken_as_resolved": "0.65 eV"}}, "failed": {"barrier for electrons": "an error in a change of 1.63 eV, against a bar of 0.50 and 1.60 for predicting no change"}}, "known_limit": "Against 12 measured cases on GaN and SiC, ten of this method's conduction edges were within about 0.8 eV, as often high as low. MgO's was about 3 eV too low, and that of an oxide of Al and Ti 1.5 eV too high. So a change in the barrier for electrons between insulators was no better than predicting none.", "caveats": ["By our own rule, a cell is partly crystallised if its cations' strongest Bragg peak is over half a perfect crystal's. Glassy ones have 0.15 to 0.4 of it, and some lie between.", "The hybrid's gaps of these glasses can miss those of real films by about 2 eV either way. Silica's is 9.9 eV against a measured 8.9 (Afanas'ev and Stesmans, 2000), and MgO's barriers on GaN are 2.3 eV for holes and 0.1 for electrons, against a measured 1.2 and 2.8 (Supardan and colleagues, 2019)."], "quench_ps": 13.8, "partly_crystallised": false, "density_g_cm3": 4.644, "optical_permittivity_zz": 4.942, "gap_ev": {"r2scan": 2.864, "hse06": 3.661, "dielectric_dependent_pbe0": 4.03, "dielectric_dependent_pbe0_with_vibrations": 4.011}, "cations": {"Al": {"anions_around": 4.529, "median_bond_angstrom": 1.854}, "Zr": {"anions_around": 6.115, "median_bond_angstrom": 2.168}}, "largest_force_left_ev_angstrom": 0.054, "structure_from_learned_potential": {"lattice_angstrom": [[11.142, 0.0, 0.0], [0.0, 11.142, 0.0], [0.0, 0.0, 11.142]], "sites_fractional": [["Al", 0.36, 0.2279, 0.8246], ["O", 0.8079, 0.1339, 0.9266], ["O", 0.985, 0.5025, 0.679], ["Al", 0.7779, 0.4782, 0.919], ["N", 0.5248, 0.9788, 0.2094], ["N", 0.0799, 0.6358, 0.1148], ["N", 0.2336, 0.8561, 0.3948], ["Zr", 0.1257, 0.9939, 0.7864], ["O", 0.4284, 0.7145, 0.1674], ["O", 0.2494, 0.1385, 0.0286], ["O", 0.9151, 0.7014, 0.312], ["O", 0.5216, 0.5009, 0.0699], ["O", 0.8928, 0.2619, 0.6207], ["N", 0.0663, 0.9471, 0.9522], ["Zr", 0.3737, 0.8714, 0.2536], ["Al", 0.9691, 0.5274, 0.06], ["Zr", 0.0964, 0.7715, 0.2761], ["O", 0.653, 0.3847, 0.2977], ["Al", 0.657, 0.7348, 0.7953], ["Zr", 0.2182, 0.0488, 0.4125], ["O", 0.8169, 0.574, 0.0529], ["Al", 0.6844, 0.2447, 0.37], ["Zr", 0.0686, 0.3606, 0.7689], ["O", 0.7609, 0.8528, 0.788], ["Zr", 0.2699, 0.6201, 0.1341], ["O", 0.7669, 0.6068, 0.8073], ["O", 0.7191, 0.1479, 0.2425], ["N", 0.3567, 0.6973, 0.5759], ["O", 0.6389, 0.7402, 0.0692], ["Zr", 0.001, 0.1198, 0.574], ["Zr", 0.3658, 0.4591, 0.9354], ["O", 0.4197, 0.9541, 0.0035], ["N", 0.4346, 0.2818, 0.2107], ["O", 0.6706, 0.1378, 0.704], ["Al", 0.7495, 0.1698, 0.5745], ["Al", 0.6642, 0.0392, 0.1367], ["N", 0.057, 0.1332, 0.3978], ["Zr", 0.8606, 0.9533, 0.9107], ["O", 0.1418, 0.9807, 0.5846], ["N", 0.5808, 0.6787, 0.6617], ["N", 0.2427, 0.8394, 0.7811], ["Zr", 0.6302, 0.9553, 0.373], ["Al", 0.2838, 0.2925, 0.5771], ["N", 0.5157, 0.7956, 0.8603], ["N", 0.8438, 0.0398, 0.4977], ["Al", 0.8552, 0.3736, 0.5052], ["Zr", 0.6455, 0.217, 0.8725], ["Zr", 0.5859, 0.3379, 0.132], ["Zr", 0.6214, 0.5024, 0.6538], ["O", 0.4084, 0.2764, 0.6752], ["Al", 0.3156, 0.3871, 0.2423], ["N", 0.9445, 0.9992, 0.7291], ["O", 0.9765, 0.3897, 0.1393], ["Zr", 0.9276, 0.6104, 0.4676], ["Zr", 0.922, 0.255, 0.0099], ["Al", 0.9207, 0.6292, 0.7471], ["O", 0.9226, 0.7334, 0.6167], ["Zr", 0.0175, 0.2983, 0.2919], ["O", 0.6825, 0.9584, 0.9985], ["N", 0.2996, 0.5455, 0.3203], ["O", 0.5218, 0.5079, 0.4847], ["O", 0.6869, 0.3909, 0.8004], ["O", 0.4652, 0.3016, 0.929], ["N", 0.2818, 0.0421, 0.2413], ["O", 0.191, 0.3377, 0.3261], ["O", 0.4886, 0.8355, 0.4034], ["N", 0.7672, 0.9189, 0.2482], ["O", 0.6688, 0.8644, 0.5366], ["N", 0.2938, 0.6326, 0.9377], ["N", 0.9828, 0.1491, 0.1518], ["O", 0.6543, 0.6259, 0.2747], ["O", 0.9449, 0.4394, 0.9147], ["Zr", 0.8302, 0.8941, 0.6211], ["N", 0.7674, 0.5284, 0.5106], ["Zr", 0.8932, 0.055, 0.3024], ["Zr", 0.3943, 0.6803, 0.7703], ["Zr", 0.2007, 0.7909, 0.5606], ["O", 0.0131, 0.6887, 0.8543], ["O", 0.1367, 0.2572, 0.6309], ["O", 0.3349, 0.1606, 0.499], ["Zr", 0.1339, 0.0258, 0.113], ["O", 0.6971, 0.316, 0.5263], ["O", 0.4558, 0.9402, 0.6354], ["O", 0.269, 0.4457, 0.5344], ["O", 0.7433, 0.3412, 0.0092], ["O", 0.0234, 0.9305, 0.2548], ["O", 0.8847, 0.8232, 0.0328], ["O", 0.274, 0.4375, 0.0962], ["Al", 0.3728, 0.5617, 0.4743], ["Zr", 0.4001, 0.952, 0.8238], ["O", 0.2443, 0.3576, 0.8356], ["N", 0.2148, 0.821, 0.1386], ["Zr", 0.1344, 0.7635, 0.956], ["N", 0.9982, 0.4434, 0.4246], ["Al", 0.6514, 0.5173, 0.3884], ["O", 0.8513, 0.2624, 0.3762], ["Al", 0.5542, 0.8624, 0.0112], ["Al", 0.1629, 0.4839, 0.4146], ["Zr", 0.4032, 0.1206, 0.1212], ["Al", 0.5146, 0.7992, 0.5592], ["N", 0.6067, 0.1218, 0.4633], ["O", 0.03, 0.2203, 0.8687], ["O", 0.4584, 0.5104, 0.7796], ["O", 0.2726, 0.0972, 0.789], ["Al", 0.5596, 0.6326, 0.1498], ["O", 0.1155, 0.6558, 0.4604], ["O", 0.5889, 0.1637, 0.0535], ["Zr", 0.8011, 0.7483, 0.1642], ["Zr", 0.4945, 0.1187, 0.6076], ["O", 0.4894, 0.1141, 0.8151]]}, "structure_after_r2scan": {"lattice_angstrom": [[11.136, 0.17, -0.083], [0.17, 11.243, -0.156], [-0.083, -0.156, 11.032]], "sites_fractional": [["Al", 0.3636, 0.2293, 0.8205], ["O", 0.8085, 0.1307, 0.9282], ["O", 0.9816, 0.4973, 0.6796], ["Al", 0.7783, 0.4759, 0.9196], ["N", 0.5256, 0.9687, 0.1999], ["N", 0.0816, 0.6347, 0.1155], ["N", 0.2316, 0.8538, 0.3965], ["Zr", 0.1237, 0.0058, 0.7989], ["O", 0.426, 0.709, 0.1708], ["O", 0.2379, 0.1365, 0.0396], ["O", 0.9142, 0.7035, 0.3097], ["O", 0.5237, 0.4994, 0.0678], ["O", 0.8949, 0.2647, 0.6251], ["N", 0.0623, 0.947, 0.9567], ["Zr", 0.3715, 0.8677, 0.2548], ["Al", 0.973, 0.523, 0.0632], ["Zr", 0.0926, 0.7712, 0.2765], ["O", 0.6493, 0.3847, 0.2967], ["Al", 0.6582, 0.7379, 0.7957], ["Zr", 0.2188, 0.0469, 0.4198], ["O", 0.8196, 0.5724, 0.0544], ["Al", 0.6812, 0.2492, 0.373], ["Zr", 0.0669, 0.3576, 0.7671], ["O", 0.7617, 0.8524, 0.7856], ["Zr", 0.2693, 0.6162, 0.1339], ["O", 0.7674, 0.6058, 0.8076], ["O", 0.7151, 0.1484, 0.245], ["N", 0.3562, 0.6986, 0.5756], ["O", 0.6347, 0.7405, 0.0705], ["Zr", 0.0009, 0.1183, 0.5767], ["Zr", 0.3693, 0.4625, 0.9269], ["O", 0.4168, 0.9654, 0.9987], ["N", 0.4336, 0.281, 0.2101], ["O", 0.6752, 0.1375, 0.7038], ["Al", 0.7508, 0.1746, 0.5765], ["Al", 0.6633, 0.0405, 0.1365], ["N", 0.0571, 0.1321, 0.4], ["Zr", 0.8602, 0.95, 0.913], ["O", 0.1453, 0.9858, 0.5898], ["N", 0.5827, 0.6811, 0.6596], ["N", 0.244, 0.8445, 0.7837], ["Zr", 0.6304, 0.9555, 0.3717], ["Al", 0.2844, 0.2954, 0.575], ["N", 0.5159, 0.799, 0.8631], ["N", 0.8454, 0.0423, 0.5008], ["Al", 0.857, 0.3763, 0.509], ["Zr", 0.6466, 0.2181, 0.8714], ["Zr", 0.582, 0.3341, 0.1297], ["Zr", 0.624, 0.5035, 0.6533], ["O", 0.4105, 0.2769, 0.6738], ["Al", 0.3119, 0.3871, 0.2381], ["N", 0.9464, 0.9948, 0.7318], ["O", 0.9814, 0.3857, 0.1395], ["Zr", 0.9238, 0.6103, 0.4634], ["Zr", 0.9247, 0.2519, 0.0074], ["Al", 0.9192, 0.6277, 0.7466], ["O", 0.9174, 0.7293, 0.6174], ["Zr", 0.0167, 0.2957, 0.2951], ["O", 0.6848, 0.9548, 0.0002], ["N", 0.2949, 0.5426, 0.3191], ["O", 0.5224, 0.509, 0.4827], ["O", 0.6875, 0.3917, 0.8002], ["O", 0.4697, 0.3038, 0.9253], ["N", 0.2828, 0.0386, 0.2475], ["O", 0.1901, 0.3376, 0.3213], ["O", 0.489, 0.8382, 0.4017], ["N", 0.7669, 0.9216, 0.2487], ["O", 0.6709, 0.8643, 0.5328], ["N", 0.2956, 0.6341, 0.9347], ["N", 0.9768, 0.1473, 0.1544], ["O", 0.6556, 0.6256, 0.2748], ["O", 0.9447, 0.4329, 0.9153], ["Zr", 0.8312, 0.8947, 0.6216], ["N", 0.7687, 0.5284, 0.5081], ["Zr", 0.8893, 0.0578, 0.3038], ["Zr", 0.3969, 0.6848, 0.7713], ["Zr", 0.1996, 0.7925, 0.5634], ["O", 0.016, 0.6859, 0.8525], ["O", 0.1389, 0.2604, 0.6258], ["O", 0.3371, 0.1608, 0.4974], ["Zr", 0.1296, 0.023, 0.121], ["O", 0.6966, 0.3204, 0.5317], ["O", 0.4584, 0.9411, 0.6318], ["O", 0.2714, 0.4466, 0.5332], ["O", 0.745, 0.3404, 0.0099], ["O", 0.0193, 0.93, 0.2565], ["O", 0.8876, 0.8184, 0.032], ["O", 0.2778, 0.4376, 0.0888], ["Al", 0.3715, 0.5605, 0.4737], ["Zr", 0.402, 0.9554, 0.8188], ["O", 0.2453, 0.3574, 0.8333], ["N", 0.2123, 0.8187, 0.1392], ["Zr", 0.1362, 0.7646, 0.9531], ["N", 0.9991, 0.443, 0.4254], ["Al", 0.6505, 0.5192, 0.3862], ["O", 0.8501, 0.2643, 0.379], ["Al", 0.5513, 0.8695, 0.0194], ["Al", 0.1618, 0.4839, 0.4135], ["Zr", 0.3969, 0.1173, 0.1268], ["Al", 0.5183, 0.7999, 0.557], ["N", 0.6087, 0.1257, 0.4629], ["O", 0.0329, 0.2125, 0.862], ["O", 0.4604, 0.5128, 0.7732], ["O", 0.2749, 0.1018, 0.7916], ["Al", 0.561, 0.6318, 0.1477], ["O", 0.1123, 0.6567, 0.4613], ["O", 0.5869, 0.1618, 0.0517], ["Zr", 0.8003, 0.7486, 0.159], ["Zr", 0.496, 0.1179, 0.6056], ["O", 0.4931, 0.114, 0.8104]]}, "run_times": ["r²SCAN and HSE06 on the channel's crystal in our DFT code (4 atoms): 11 s on 16 vCPUs (Intel Xeon).", "melt, quench and vibrations of the glass with PET-MAD, 6 runs (110 atoms): 2,442 to 2,514 s each on 4 vCPUs (AMD EPYC).", "r²SCAN relaxation of the glass in our DFT code, 6 runs (110 atoms): 165 to 437 s each on 16 vCPUs (AMD EPYC).", "levels of the glass in our DFT code, once with HSE06 and twice with dielectric-dependent PBE0, 6 runs (110 atoms): 210 to 384 s each on 16 vCPUs (AMD EPYC, Intel Xeon).", "melt and quench of the insulator on the channel with PET-MAD, 10 runs (291 atoms): 692 to 2,044 s each on 16 vCPUs (AMD EPYC, Intel Xeon).", "r²SCAN relaxation of the stack in our DFT code, 10 runs (381 atoms): 351 to 694 s each on 16 vCPUs (AMD EPYC, Intel Xeon)."]}